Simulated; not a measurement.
{"formula": "Sc4Nb2Al3C3", "space_group": "C2/c", "property": "relaxed structure and formation energy", "method": {"name": "r²SCAN", "program": "dft", "known_error": "On alloys and other crystals with few anions or none in our tests, it missed measured formation enthalpies by 0.05 eV per atom and volumes by 1.5% on average. Its competing phases and elements may have used any of our builds. Put on one zero, their energies agreed within 0.13 meV per atom in nine of ten, but about one magnetic run in fifty ended in another state."}, "notes": ["A learned potential took the relaxation's first steps, and DFT finished it. No distortion of lower symmetry was looked for, except any that an order of spins or orbitals brings, so the crystal may be unstable against one.", "The hull is built from a list of measured and predicted phases of these elements, in the same method. Most of those were relaxed by a learned potential and then loosely by DFT, which in a few left the potential's cell as it was.", "In our tests the cohesive energies of 22 transition metals missed by 0.4 eV per atom on average, and a compound carries its elements' errors in proportion.", "The states at the Fermi level are averaged over about 0.1 eV.", "A label such as Sc1 counts that element's sites, in the structure's order.", "The formation energy is relative to hcp Sc (ferromagnetic in r²SCAN, unlike the real metal; the moments lower that metal by about 40 meV per Sc atom), bcc Nb, fcc Al and graphite.", "Our list of phases has no other structure of this formula, so none was compared."], "structure": {"cell": {"a": 9.756, "b": 5.641, "c": 14.67, "beta": 103.27}, "sites": [["Sc", "8f", 0.1141, 0.0746, 0.0903], ["Sc", "8f", 0.2146, 0.0887, 0.4097], ["Nb", "8f", 0.0611, 0.4126, 0.9229], ["Al", "4e", 0, 0.867, 0.25], ["Al", "8f", 0.1413, 0.4429, 0.2487], ["C", "4c", 0.25, 0.25, 0], ["C", "8f", 0.0787, 0.2637, 0.4999]], "relaxed_in": "r²SCAN", "before_relaxation": {"source": "a calculated one from the Open Quantum Materials Database", "space_group": "C2/c", "cell": {"a": 9.768, "b": 5.647, "c": 14.694, "beta": 103.28}, "sites": [["Sc", "8f", 0.1141, 0.0751, 0.0903], ["Sc", "8f", 0.2149, 0.0884, 0.4097], ["Nb", "8f", 0.0606, 0.4129, 0.9224], ["Al", "4e", 0, 0.8686, 0.25], ["Al", "8f", 0.1426, 0.4407, 0.2486], ["C", "4c", 0.25, 0.25, 0], ["C", "8f", 0.0794, 0.2617, 0.5]]}}, "values": {"formation_energy_eV_per_atom": -0.608, "energy_above_hull_meV_per_atom": 72, "cohesive_energy_eV_per_atom": 5.82, "band_gap_eV": 0.0, "states_at_fermi_level_per_eV_per_atom": 0.49, "unenhanced_sommerfeld_coefficient_mJ_per_K2_per_mol_of_atoms": 1.15, "density_g_per_cm3": 4.08, "volume_Å3_per_atom": 16.37, "magnetic_order": "none", "dimensions_of_bonding": 3, "is_polar": false, "nearest_neighbours_Å": {"Nb–C": 2.13, "Sc–C": 2.3, "Al–Al": 2.76}, "neighbours": {"Sc1 and Sc2": "3 C at 2.30 to 2.31 Å, 3 Al at 3.03 to 3.09 Å, 4 Nb at 3.06 to 3.34 Å and 5 Sc at 3.16 to 3.35 Å", "Nb": "3 C (2 at 2.13 and 1 at 2.14 Å), 3 Al (1 at 2.93, 1 at 2.94 and 1 at 2.95 Å), 1 Nb at 2.96 Å and 8 Sc at 3.06 to 3.34 Å", "Al1 and Al2": "2 Al at 2.76 to 2.77 Å, 2 Nb at 2.93 to 2.95 Å and 4 Sc at 3.03 to 3.09 Å", "C1": "2 Nb at 2.14 Å and 4 Sc (2 at 2.30 and 2 at 2.31 Å) [CNb₂Sc₄ octahedron, angles 87 to 93°]", "C2": "2 Nb at 2.13 Å and 4 Sc at 2.30 Å [CNb₂Sc₄ octahedron, angles 87 to 98°]"}, "lowest_mixture_of_other_formulas": [{"formula": "Sc2Nb4C5", "space_group": "P-1", "share_of_atoms": 0.407, "formation_energy_eV_per_atom": -0.774, "structure_is_from": "our own calculations"}, {"formula": "Sc3AlC", "space_group": "Pm-3m", "share_of_atoms": 0.324, "formation_energy_eV_per_atom": -0.695, "structure_is_from": "the Materials Project"}, {"formula": "ScAl2", "space_group": "Fd-3m", "share_of_atoms": 0.194, "formation_energy_eV_per_atom": -0.53, "structure_is_from": "the Materials Project"}, {"formula": "NbAl3", "space_group": "I4/mmm", "share_of_atoms": 0.074, "formation_energy_eV_per_atom": -0.481, "structure_is_from": "the Materials Project"}], "energy_above_that_mixture_meV_per_atom": 72}, "notes_on_the_results": {"notes": ["Through its 3 C, each Sc shares edges with 2 Sc and 1 Nb, and corners with 5 Sc (Sc–C–Sc 88 to 180°) and 4 Nb. Through its 3 C, Nb shares edges with 2 Sc and 1 Nb, and corners with 8 Sc and 1 Nb (Nb–C–Nb 180°). That count leaves out Al.", "No lower state came from starting with parallel spins."]}, "run_times": {"relaxation_and_ground_state": ["The learned potential PET-MAD, first guess at the structure, which DFT may not use (24 atoms): 11 s on 4 vCPUs (Intel Xeon).", "r²SCAN single point (24 atoms, 24 k-points, spin-polarised): 32 s on 4 vCPUs (AMD EPYC).", "r²SCAN single point, 4 runs (24 atoms): from 7 s (100 k-points, light settings) to 27 s (100 k-points, spin-polarised, light settings) on 16 vCPUs, summing to 67 s.", "r²SCAN relaxation, 2 runs (24 atoms): 15 s (96 k-points, 5 steps) and 54 s (243 k-points, 4 steps) on 16 vCPUs.", "r²SCAN single point with band energies (24 atoms, 120 k-points, bands at 164 k-points): 27 s on 16 vCPUs (AMD EPYC).", "Together these used 46 vCPU-minutes."]}}